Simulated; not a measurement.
{"formula": "Cu3Pt3S8", "space_group": "R-3m", "property": "band gap", "method": {"name": "HSE06, without phonons or spin–orbit coupling", "program": "dft", "known_error": "In our tests HSE06 left no gap in two magnets that are measured to have one of about 1 eV or more."}, "notes": ["The calculation keeps the crystal's symmetry, so it could miss a gap that needs orbitals or charges to order, or atoms to pair.", "The remaining notes are on the crystal's structure and ground state.", "r²SCAN can give a metal moments that are too large, or that the real one lacks, and can choose the wrong order."], "values": {"band_gap_eV": 0.0, "sizes_of_the_largest_moments_within_atomic_spheres_μB": {"Cu": 0.34}}, "structure": {"cell": {"a": 7.082, "c": 17.467}, "sites": [["Cu", "3a", 0, 0, 0], ["Cu", "6c", 0, 0, 0.4141], ["Pt", "9d", 0.5, 0, 0.5], ["S", "6c", 0, 0, 0.2375], ["S", "18h", 0.1536, 0.8464, 0.0886]], "relaxed_in": "r²SCAN", "starting_structure": "a calculated one from the Alexandria database"}, "ground_state": {"method": "r²SCAN", "program": "dft", "energy_above_hull_meV_per_atom": 8, "band_gap_eV": 0.0, "band_gap_with_spin_orbit_eV": 0.0, "magnetic_order": "antiferromagnetic"}, "notes_on_the_results": {"notes": ["The valence and conduction bands overlap, by at least 0.64 eV."]}, "run_times": {"this_property": ["HSE06 single point with band energies (28 atoms, 32 k-points, bands at 3 k-points, spin-polarised): 12 min on 32 vCPUs (AMD EPYC).", "PBEsol+U single point (28 atoms, 4 k-points, spin-polarised): 15 s on 4 vCPUs (AMD EPYC).", "HSE06 single point (28 atoms, 32 k-points, spin-polarised): 18 min on 16 vCPUs (AMD EPYC).", "Together these used 11 vCPU-hours."]}}